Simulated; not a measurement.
{"formula": "Rb3Bi2ZrTe6", "space_group": "C2/m", "property": "a calculation that gave no result", "of": {"calculation": "magnetocrystalline anisotropy", "settings": {"functional": "r2SCAN", "self-consistent": false}}, "method": {"name": "magnetocrystalline anisotropy, for the crystal as relaxed in r²SCAN+rVV10", "program": "dft"}, "notes": ["The remaining notes are on the crystal's structure and ground state.", "The ground state leaves out spin–orbit coupling, which may narrow or close its gap.", "Without spin–orbit coupling, the gap in r²SCAN+rVV10 of a compound of Pb, Bi or Po can be far wider than the real one, as it is in PbTe and Bi₂Te₃.", "r²SCAN+rVV10 can choose the wrong magnetic order, or give one to a crystal that really has none."], "caution": "The crystal's structure or ground state is in some doubt; see the notes after the results.", "structure": {"cell": {"a": 7.764, "b": 13.712, "c": 8.747, "beta": 107.74}, "sites": [["Rb", "2a", 0, 0, 0], ["Rb", "4g", 0, 0.3257, 0], ["Bi", "4h", 0, 0.1656, 0.5], ["Zr", "2d", 0, 0.5, 0.5], ["Te", "4i", 0.2557, 0, 0.7043], ["Te", "8j", 0.2228, 0.3403, 0.6963]], "relaxed_in": "r²SCAN+rVV10", "starting_structure": "a calculated one from the Alexandria database"}, "ground_state": {"method": "r²SCAN+rVV10", "program": "dft", "energy_above_hull_meV_per_atom": 45, "magnetic_order": "ferromagnetic", "kind_of_order_is_decided_in_this_method": false}, "notes_on_the_results": {"notes": ["The anisotropy is not settled, since second variation couldn't be solved, and self-consistent runs alone aren't made for an order of so low a symmetry. The finest k-mesh has 100 points, with a smearing of 0.1 eV.", "The remaining notes are on the crystal's structure and ground state.", "The magnetic order is undecided, since the lowest states are too close to rank with confidence.", "The gap depends on the order: in r²SCAN+rVV10 and on the same k-points, another state, with opposed spins and no net moment, has a gap that is 0.23 eV wider."]}, "run_times": {"this_calculation": ["r²SCAN single point with force-theorem magnetic anisotropy, stopped by an error (12 atoms, 36 k-points, spin-polarised): 60 s on 16 vCPUs (Intel Xeon).", "r²SCAN single point (12 atoms, 36 k-points, spin-polarised): 36 s on 4 vCPUs (AMD EPYC).", "r²SCAN single point (12 atoms, 100 k-points, spin-polarised): 60 s on 16 vCPUs (Intel Xeon).", "pymatgen, Ewald sums of magnetic dipoles: 1 s on 4 vCPUs (Intel Xeon).", "Together these used 34 vCPU-minutes."]}}